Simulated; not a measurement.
{"formula": "Ta3NbSn", "space_group": "C2/c", "property": "Bader charges", "method": {"name": "r²SCAN, with Bader's analysis of the density", "program": "our DFT code", "known_error": "In our tests on over 100 crystals, our DFT code's and VASP's mean charges of an element differed by 0.01 e in the median, and by about 0.3 e at most, in perchlorates, where our DFT code's match a calculation with all the electrons."}, "notes": ["A Bader charge is not an oxidation state: in a salt it's usually smaller, and in an alloy it also counts how the atoms share the space.", "Our own script averages the atoms' charges, and gives any maximum of the density on a bond between two like atoms of a non-metal or metalloid to those atoms.", "Electrons between the atoms, as in an electride, count as an atom's unless the density has a maximum there.", "The values leave out spin–orbit coupling."], "structure": {"cell": {"a": 11.038, "b": 9.488, "c": 8.219, "beta": 119.79}, "sites": [["Ta", "8f", 0.1136, 0.125, 0.1593], ["Ta", "8f", 0.1923, 0.1266, 0.5462], ["Ta", "8f", 0.193, 0.3765, 0.0441], ["Nb", "8f", 0.1106, 0.3749, 0.6572], ["Sn", "4e", 0, 0.375, 0.25], ["Sn", "4e", 0, 0.875, 0.25]], "relaxed_in": "r²SCAN", "starting_structure": "a calculated one from the Alexandria database"}, "values": {"mean_charges_e": {"Ta": 0.12, "Nb": 0.29, "Sn": -0.65}, "mean_basin_volumes_Å3": {"Ta": 18.4, "Nb": 16.8, "Sn": 21.5}}, "ground_state": {"method": "r²SCAN", "program": "our DFT code", "energy_above_hull_meV_per_atom": 113, "magnetic_order": "none"}, "run_times": {"this_property": ["Our DFT code, r²SCAN single point with Bader charges (20 atoms, 245 k-points): 70 s on 16 vCPUs (Intel Xeon)."]}}